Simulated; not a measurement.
{"formula": "BaCrS2", "space_group": "P4/nmm", "property": "altermagnetism and spin splitting", "method": {"name": "r²SCAN", "program": "dft", "known_error": "Its classing of a given order agreed with a second analysis for all 137 antiferromagnets in our tests, so it is as sure as the calculated order and structure."}, "notes": ["These values belong to the calculated collinear order, which may well not be the real one, and another order would have others.", "The remaining notes are on the crystal's structure and ground state.", "r²SCAN can give a metal moments that are too large, or that the real one lacks, and can choose the wrong order.", "r²SCAN puts the magnetic metals Cr, Fe and Co too low in energy beside many of their compounds, so this crystal's energy above the hull may be too high."], "caution": "The crystal's structure or ground state is in some doubt; see the notes after the results.", "structure": {"origin_choice": 2, "cell": {"a": 4.615, "c": 9.147}, "sites": [["Ba", "2c", 0.25, 0.25, 0.3114], ["Cr", "2c", 0.25, 0.25, 0.9158], ["S", "2a", 0.75, 0.25, 0], ["S", "2c", 0.25, 0.25, 0.6512]], "relaxed_in": "r²SCAN", "starting_structure": "a measured one from the Crystallography Open Database"}, "values": {"is_altermagnet": false, "largest_spin_moment_within_a_sphere_μB": 3.31}, "ground_state": {"method": "r²SCAN", "program": "dft", "energy_above_hull_meV_per_atom": 14, "magnetic_order": "antiferromagnetic", "kind_of_order_is_decided_in_this_method": false}, "notes_on_the_results": {"notes": ["In the calculated order, spins are parallel out to 7.46 Å, and opposed in all of the Cr–Cr pairs at 8.28 Å and in all at 9.15 Å. The real crystal's pattern can be another.", "It isn't an altermagnet, since a translation takes one spin's atoms to the other's, which makes the two spins' bands the same at every k-point. None of the orders that were searched is one.", "The remaining notes are on the crystal's structure and ground state.", "The crystal's relaxation began in space group Pmmn with 8 atoms in the primitive cell, and ended within 0.03 Å of the higher symmetry of space group P4/nmm.", "The magnetic order is undecided, since the lowest states are too close to rank with confidence.", "The ground state's bands, in r²SCAN, touch or overlap only slightly, and that functional can close a real gap."]}}